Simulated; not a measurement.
{"formula": "Cd2Ge3O8", "space_group": "C2/m", "property": "Bader charges", "method": {"name": "r²SCAN, with Bader's analysis of the density", "program": "our DFT code", "known_error": "In our tests on over 100 crystals, our DFT code's and VASP's mean charges of an element differed by 0.01 e in the median, and by about 0.3 e at most, in perchlorates, where our DFT code's match a calculation with all the electrons."}, "notes": ["A Bader charge is not an oxidation state: in a salt it's usually smaller, and in an alloy it also counts how the atoms share the space.", "Our own script averages the atoms' charges, and gives any maximum of the density on a bond between two like atoms of a non-metal or metalloid to those atoms.", "The remaining notes are on the crystal's structure and ground state.", "The gap of an oxide of Zn, Cd, In or tetravalent Sn in r²SCAN is often half the real one."], "structure": {"cell": {"a": 10.869, "b": 5.842, "c": 4.934, "beta": 109.43}, "sites": [["Cd", "4i", 0.2787, 0, 0.8394], ["Ge", "2a", 0, 0, 0], ["Ge", "4h", 0, 0.2628, 0.5], ["O", "4i", 0.0975, 0, 0.4017], ["O", "4i", 0.395, 0, 0.5476], ["O", "8j", 0.1008, 0.2213, 0.8884]], "relaxed_in": "r²SCAN", "starting_structure": "a calculated one from the Alexandria database"}, "values": {"mean_charges_e": {"Cd": 1.39, "Ge": 2.51, "O": -1.29}, "mean_basin_volumes_Å3": {"Cd": 15.0, "Ge": 6.2, "O": 12.4}}, "ground_state": {"method": "r²SCAN", "program": "our DFT code", "energy_above_hull_meV_per_atom": 0, "magnetic_order": "none"}, "run_times": {"this_property": ["Our DFT code, r²SCAN single point with Bader charges (13 atoms, 270 k-points): 31 s on 4 vCPUs (Intel Xeon)."]}}